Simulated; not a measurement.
{"formula": "AgMo6S8", "space_group": "R-3", "property": "orbital make-up of the electronic states", "method": {"name": "r²SCAN, with Löwdin's projections of the states", "program": "our DFT code", "known_error": "In our tests on 61 crystals, our DFT code and VASP agreed within 0.05 eV on a centre and 1 point on a share nine times in ten, but another choice of orbitals often changes a share by 10 to 60% of itself, and typically moves a centre by 0.1 eV, or by 0.3 for an early metal's d and 0.7 for a metal's p."}, "notes": ["Our DFT code projects the states on free atoms' orbitals, made orthogonal by Löwdin's method, and our own script averages over energy, so counts and shares are approximate.", "A shell's centre is the mean energy of the middle 80% of its filled states, over all its element's atoms, and its marks are the means around their 10% and 90% points. Its count includes its share of the bonds, so a formally empty shell has one too.", "Energies are from the Fermi level, and states are counted down to −12 eV, or −17 for Mo 4d and S 3p. A shell may have gaps between its marks, so its centre is a mean and needn't be a level. Weight in a distant band can pull a mark far out, and the centre too.", "Densities of states are of both spins, and are converged to about 5%, except beside narrow peaks and in dips. Those at the Fermi level are averaged over about 0.1 eV, so beside a steep edge they take in its tail.", "The rest of the states lies in shells that aren't named, such as most elements' outer s, or in no orbital, as between the atoms. Most metals' empty p shells aren't projected on, so their neighbours' counts and shares take in part of that weight."], "structure": {"cell": {"a": 9.369, "c": 10.827}, "sites": [["Ag", "3a", 0, 0, 0], ["Mo", "18f", 0.0136, 0.1728, 0.3929], ["S", "6c", 0, 0, 0.2223], ["S", "18f", 0.0192, 0.3821, 0.2514]], "relaxed_in": "r²SCAN", "starting_structure": "a calculated one from the Materials Project"}, "values": {"filled_shells": {"Ag 4d": {"electrons_per_atom": 9.8, "centre_eV": -3.75, "lower_mark_eV": -5.3, "upper_mark_eV": -2.6}, "Mo 4d": {"electrons_per_atom": 5.2, "centre_eV": -2.83, "lower_mark_eV": -7.3, "upper_mark_eV": -0.4}, "S 3p": {"electrons_per_atom": 4.4, "centre_eV": -4.01, "lower_mark_eV": -6.0, "upper_mark_eV": -1.5}}, "states_at_the_fermi_level_per_eV_per_atom": 0.53, "mean_states_per_eV_per_atom_in_ranges_from_the_fermi_level": {"−1.5 to 0 eV": 0.67, "−0.3 to 0 eV": 0.9, "0 to 0.3 eV": 0.42, "0 to 1.5 eV": 0.14}, "shares_at_the_fermi_level_percent": {"Mo 4d": 70, "S 3p": 24, "Ag 4d": 1, "the rest": 5}, "states_at_the_fermi_level_per_eV_per_atom_of_its_element": {"Ag 4d": 0.057, "Mo 4d": 0.93, "S 3p": 0.24}}, "ground_state": {"method": "r²SCAN", "program": "our DFT code", "energy_above_hull_meV_per_atom": 31, "magnetic_order": "none"}, "notes_on_the_results": {"notes": ["Within 1.5 eV of the Fermi level the density of states, per eV and atom and averaged over about 0.1 eV, is highest (1.05) at −0.25 eV. It stays above half of that from −0.42 to +0.03 eV. Unaveraged, it is under 0.002, as in a gap or a very light band, from about +0.57 to +1.37 eV."]}, "run_times": {"this_property": ["Our DFT code, r²SCAN single point with density of states (15 atoms, 6×6×6 k-mesh, 10×10×10 k-mesh for the density of states): 53 s on 16 vCPUs (AMD EPYC)."]}}